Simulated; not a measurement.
{"formula": "K2SiF6", "space_group": "P6_3mc", "property": "band gap", "method": {"name": "HSE06, without phonons or spin–orbit coupling, but for the values that name the coupling", "program": "dft"}, "structure": {"cell": {"a": 5.596, "c": 9.142}, "sites": [["K", "2a", 0, 0, 0], ["K", "2b", "1/3", "2/3", 0.2214], ["Si", "2b", "1/3", "2/3", 0.8393], ["F", "6c", 0.1887, 0.8113, 0.7351], ["F", "6c", 0.4756, 0.5244, 0.9479]], "relaxed_in": "r²SCAN", "starting_structure": "a measured one from the Crystallography Open Database"}, "values": {"band_gap_eV": 9.97, "gap_type": "direct", "valence_top_at": "Γ", "conduction_bottom_at": "Γ", "least_direct_gap_eV": 9.97, "band_gap_with_spin_orbit_eV": 9.96}, "measured": ["Measured on K2SiF6 (Fm-3m): optical gap 9.6 eV (powder, 7.3 K, exciton peak in synchrotron VUV luminescence excitation spectrum)."], "ground_state": {"method": "r²SCAN", "program": "dft", "energy_above_hull_meV_per_atom": 0, "band_gap_eV": 8.62, "magnetic_order": "none"}, "notes_on_the_results": {"notes": ["The gap with spin–orbit coupling is HSE06's, less the 0.01 eV that the coupling takes from the gap in r²SCAN on this structure."], "on_the_method": {"known_error": "In our tests on 19 halides to which it gave over 6 eV, HSE06 was 2 eV narrower than the measured gap on average."}}, "run_times": {"this_property": ["HSE06 single point with band energies (18 atoms, 32 k-points, bands at 2 k-points): 26 s on 16 vCPUs (AMD EPYC).", "r²SCAN+SOC single point with band energies (18 atoms, 48 k-points, with a search for the band edges over many further k-points): 33 s on 16 vCPUs (AMD EPYC).", "Together these used 16 vCPU-minutes.", "Of these, the runs added for a study of the band edges with spin–orbit coupling (methods run: r²SCAN+SOC) used 8.8 vCPU-minutes.", "A calculation may also rest on runs that weren't added for it."]}}